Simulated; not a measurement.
{"series": "Loss of OH from Te(OH)Z as a radical, in the gas", "what_changes": "the ligand Z, which stays", "about": "These values are gathered from the members' own records, and the series may have further members that aren't given here. A pair of members is compared in the methods that have both. The methods disagree on it if two put it in opposite orders, each by more than any stated margin, and it's otherwise too close to tell if one is within that margin. Signs are counted likewise. A percentage is null where the mean size is within the margin. Agreement between methods doesn't show that they're right.", "quantities": [{"quantity": "the reaction's enthalpy at 298 K, in kJ/mol", "methods_and_checks": ["Single points, in Gaussian bases, on PBE0-D3(BJ) structures, with shared vibrational and spin–orbit terms. CCSD(T) is in a triple-zeta basis, with MP2's correction to quadruple zeta. A member may never have been made. The check that follows covers only the members that are marked as within it. On 36 measured main-group bond enthalpies (nearly all to H, halogens or alkyls, and none of them to Ga or In), ωB97M-V is off by a mean of 10 kJ/mol (3.1%), and passes the marks that were set beforehand."], "members": [{"member": "TeH(OH) (Z = H)", "note": "TeH has a degenerate ground state, whose spin–orbit lowering (about 22 kJ/mol to first order) is treated only roughly, and may be missed in part or wholly. Every method shares that error.", "ωB97M-V": 245.5, "PBE0-D3(BJ)": 243.0, "r²SCAN-D4": 241.4, "ωB97M(2)": 253.6, "CCSD(T)": 247.2}, {"member": "TeMe(OH) (Z = Me)", "note": "TeMe has a degenerate ground state, whose spin–orbit lowering (about 22 kJ/mol to first order) is treated only roughly, and may be missed in part or wholly. Every method shares that error.", "ωB97M-V": 256.4, "PBE0-D3(BJ)": 252.6, "r²SCAN-D4": 251.9, "ωB97M(2)": 264.8, "CCSD(T)": 258.1}, {"member": "TeCl(OH) (Z = Cl)", "note": "TeCl has a degenerate ground state, whose spin–orbit lowering (about 22 kJ/mol to first order) is treated only roughly, and may be missed in part or wholly. Every method shares that error.", "ωB97M-V": 262.1, "PBE0-D3(BJ)": 259.2, "r²SCAN-D4": 260.5, "ωB97M(2)": 271.3, "CCSD(T)": 264.1}, {"member": "Te(OH)2 (Z = OH, hydroxo)", "ωB97M-V": 281.6, "PBE0-D3(BJ)": 277.4, "r²SCAN-D4": 277.8, "ωB97M(2)": 289.8, "CCSD(T)": 283.4}], "agreement": {"margin": 4.0, "all methods": {"on_each_member's_sign": {"agree": 4, "disagree": 0}, "on_each_pair's_order": {"agree": 6, "disagree": 0}}, "PBE0-D3(BJ) against ωB97M-V": {"on_each_member's_sign": {"agree": 4, "disagree": 0}, "on_each_pair's_order": {"agree": 6, "disagree": 0}, "mean_difference": -3.35, "mean_absolute_difference_as_percent_of_the_mean_size": 1.3, "mean_absolute_difference_in_changes_between_members_as_percent_of_their_mean_size": 5.3}, "r²SCAN-D4 against ωB97M-V": {"on_each_member's_sign": {"agree": 4, "disagree": 0}, "on_each_pair's_order": {"agree": 6, "disagree": 0}, "mean_difference": -3.5, "mean_absolute_difference_as_percent_of_the_mean_size": 1.3, "mean_absolute_difference_in_changes_between_members_as_percent_of_their_mean_size": 7.9}, "ωB97M(2) against ωB97M-V": {"on_each_member's_sign": {"agree": 4, "disagree": 0}, "on_each_pair's_order": {"agree": 6, "disagree": 0}, "mean_difference": 8.48, "mean_absolute_difference_as_percent_of_the_mean_size": 3.2, "mean_absolute_difference_in_changes_between_members_as_percent_of_their_mean_size": 3.1}, "CCSD(T) against ωB97M-V": {"on_each_member's_sign": {"agree": 4, "disagree": 0}, "on_each_pair's_order": {"agree": 6, "disagree": 0}, "mean_difference": 1.8, "mean_absolute_difference_as_percent_of_the_mean_size": 0.7, "mean_absolute_difference_in_changes_between_members_as_percent_of_their_mean_size": 0.9}}}, {"quantity": "the length of the bond that breaks, in Å", "methods_and_checks": ["Relaxed in PBE0-D3(BJ), in the DFT code. On 33 measured gas-phase bond lengths, PBE0-D3(BJ) is off by a mean of 0.009 Å (0.5%), and passes the marks that were set beforehand."], "members": [{"member": "TeH(OH) (Z = H)", "PBE0-D3(BJ)": 1.964}, {"member": "TeMe(OH) (Z = Me)", "PBE0-D3(BJ)": 1.968}, {"member": "TeCl(OH) (Z = Cl)", "PBE0-D3(BJ)": 1.942}, {"member": "Te(OH)2 (Z = OH, hydroxo)", "PBE0-D3(BJ)": 1.949}]}]}